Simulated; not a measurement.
{"series": "Loss of OMe from Se(OMe)Z as a radical, in the gas", "what_changes": "the ligand Z, which stays", "about": "These values are gathered from the members' own records, and the series may have further members that aren't given here. A pair of members is compared in the methods that have both. The methods disagree on it if two put it in opposite orders, each by more than any stated margin, and it's otherwise too close to tell if one is within that margin. Signs are counted likewise. A percentage is null where the mean size is within the margin. Agreement between methods doesn't show that they're right.", "quantities": [{"quantity": "the reaction's enthalpy at 298 K, in kJ/mol", "methods_and_checks": ["Single points, in Gaussian bases, on PBE0-D3(BJ) structures, with shared vibrational and spin–orbit terms. CCSD(T) is in a triple-zeta basis, with MP2's correction to quadruple zeta. A member may never have been made. The check that follows covers only the members that are marked as within it. On 36 measured main-group bond enthalpies (nearly all to H, halogens or alkyls, and none of them to Ga or In), ωB97M-V is off by a mean of 10 kJ/mol (3.1%), and passes the marks that were set beforehand."], "members": [{"member": "SeH(OMe) (Z = H)", "ωB97M-V": 204.8, "PBE0-D3(BJ)": 199.8, "r²SCAN-D4": 194.2, "ωB97M(2)": 217.6, "CCSD(T)": 213.8}, {"member": "SeMe(OMe) (Z = Me)", "ωB97M-V": 213.0, "PBE0-D3(BJ)": 206.3, "r²SCAN-D4": 201.5, "ωB97M(2)": 226.5, "CCSD(T)": 223.1}, {"member": "SeCl(OMe) (Z = Cl)", "ωB97M-V": 221.7, "PBE0-D3(BJ)": 215.5, "r²SCAN-D4": 213.5, "ωB97M(2)": 235.6, "CCSD(T)": 231.3}, {"member": "Se(OMe)2 (Z = OMe, methoxo)", "ωB97M-V": 233.7, "PBE0-D3(BJ)": 225.5, "r²SCAN-D4": 221.5, "ωB97M(2)": 246.0, "CCSD(T)": 243.7}], "agreement": {"margin": 4.0, "all methods": {"on_each_member's_sign": {"agree": 4, "disagree": 0}, "on_each_pair's_order": {"agree": 6, "disagree": 0}}, "PBE0-D3(BJ) against ωB97M-V": {"on_each_member's_sign": {"agree": 4, "disagree": 0}, "on_each_pair's_order": {"agree": 6, "disagree": 0}, "mean_difference": -6.52, "mean_absolute_difference_as_percent_of_the_mean_size": 3.0, "mean_absolute_difference_in_changes_between_members_as_percent_of_their_mean_size": 10.6}, "r²SCAN-D4 against ωB97M-V": {"on_each_member's_sign": {"agree": 4, "disagree": 0}, "on_each_pair's_order": {"agree": 6, "disagree": 0}, "mean_difference": -10.6, "mean_absolute_difference_as_percent_of_the_mean_size": 4.9, "mean_absolute_difference_in_changes_between_members_as_percent_of_their_mean_size": 13.5}, "ωB97M(2) against ωB97M-V": {"on_each_member's_sign": {"agree": 4, "disagree": 0}, "on_each_pair's_order": {"agree": 6, "disagree": 0}, "mean_difference": 13.1, "mean_absolute_difference_as_percent_of_the_mean_size": 6.0, "mean_absolute_difference_in_changes_between_members_as_percent_of_their_mean_size": 5.8}, "CCSD(T) against ωB97M-V": {"on_each_member's_sign": {"agree": 4, "disagree": 0}, "on_each_pair's_order": {"agree": 6, "disagree": 0}, "mean_difference": 9.68, "mean_absolute_difference_as_percent_of_the_mean_size": 4.4, "mean_absolute_difference_in_changes_between_members_as_percent_of_their_mean_size": 3.9}}}, {"quantity": "the length of the bond that breaks, in Å", "methods_and_checks": ["Relaxed in PBE0-D3(BJ), in the DFT code. On 33 measured gas-phase bond lengths, PBE0-D3(BJ) is off by a mean of 0.009 Å (0.5%), and passes the marks that were set beforehand."], "members": [{"member": "SeH(OMe) (Z = H)", "PBE0-D3(BJ)": 1.793}, {"member": "SeMe(OMe) (Z = Me)", "PBE0-D3(BJ)": 1.797}, {"member": "SeCl(OMe) (Z = Cl)", "PBE0-D3(BJ)": 1.763}, {"member": "Se(OMe)2 (Z = OMe, methoxo)", "PBE0-D3(BJ)": 1.778}]}]}